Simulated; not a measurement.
{"formula": "Na2Hf2SnTe6", "space_group": "C2/m", "property": "Bader charges", "method": {"name": "r²SCAN+rVV10, with Bader's analysis of the density", "program": "our DFT code", "known_error": "In our tests on over 100 crystals, our DFT code's and VASP's mean charges of an element differed by 0.01 e in the median, and by about 0.3 e at most, in perchlorates, where our DFT code's match a calculation with all the electrons."}, "notes": ["A Bader charge is not an oxidation state: in a salt it's usually smaller, and in an alloy it also counts how the atoms share the space.", "Our own script averages the atoms' charges, and gives any maximum of the density on a bond between two like atoms of a non-metal or metalloid to those atoms.", "The values leave out spin–orbit coupling.", "The remaining notes are on the crystal's structure and ground state.", "Without spin–orbit coupling, a narrow gap in r²SCAN+rVV10 of a compound of Sb, Te, Hg or Tl can be too wide as well as too narrow."], "values": {"mean_charges_e": {"Na": 0.85, "Hf": 1.87, "Sn": 0.77, "Te": -1.04}, "mean_basin_volumes_Å3": {"Na": 10.1, "Hf": 15.3, "Sn": 24.1, "Te": 44.9}}, "structure": {"cell": {"a": 7.335, "b": 12.841, "c": 7.691, "beta": 107.66}, "sites": [["Na", "4g", 0, 0.1552, 0], ["Hf", "4h", 0, 0.3321, 0.5], ["Sn", "2c", 0, 0, 0.5], ["Te", "4i", 0.2891, 0, 0.2723], ["Te", "8j", 0.2495, 0.1771, 0.727]], "relaxed_in": "r²SCAN+rVV10", "starting_structure": "a calculated one from the Alexandria database"}, "ground_state": {"method": "r²SCAN+rVV10", "program": "our DFT code", "energy_above_hull_meV_per_atom": 13, "magnetic_order": "none"}, "run_times": {"this_property": ["Our DFT code, r²SCAN+rVV10 single point with Bader charges (11 atoms, 5×5×5 k-mesh): 14 s on 16 vCPUs (Intel Xeon)."]}}